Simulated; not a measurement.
{"formula": "BaSr2RhO6", "space_group": "P2_1/c", "property": "effective masses", "method": {"name": "r²SCAN without spin–orbit coupling or phonons, as the bare bands' conductivity masses, averaged over each edge's carriers at 300 K", "program": "The DFT code and BoltzTraP2 26.3.1"}, "notes": ["A carrier's mass is the harmonic mean over directions.", "The distance to the next band is the least at one k-point, among the states within 0.1 eV of the edge.", "The moments are held in their order, which a real crystal may have lost at 300 K. Another order, even of nearly the same energy, can halve or double a heavy mass.", "Values are capped at 50 mₑ. A heavier mass is only rough, and the interpolation's noise can make it far too light.", "The remaining notes are on the crystal's structure and ground state.", "r²SCAN can choose the wrong magnetic order, or give one to a crystal that really has none."], "caution": "Some of these results are doubtful; see the notes after them.", "values": {"electron_mass_mₑ": 6.6, "electron_masses_by_direction_mₑ": {"along b": 3.9, "along c": 5.6, "normal to the bc plane": "over 50"}, "electron_density_of_states_mass_mₑ": 6.7, "effective_density_of_conduction_states_at_300_K_per_cm3": 4.3e+20, "distance_to_the_next_conduction_band_of_its_spin_eV": 0.0, "hole_mass_mₑ": 15, "hole_masses_by_direction_mₑ": {"at 5° from c": 8.4, "along b": 14, "at 5° from the normal to the bc plane": "over 50"}, "hole_density_of_states_mass_mₑ": 14, "effective_density_of_valence_states_at_300_K_per_cm3": 1.4e+21, "distance_to_the_next_valence_band_of_its_spin_eV": 0.0}, "structure": {"cell": {"a": 5.813, "b": 6.309, "c": 10.204, "beta": 123.99}, "sites": [["Ba", "2a", 0, 0, 0], ["Sr", "4e", 0.2199, 0.0489, 0.7343], ["Rh", "2d", 0.5, 0, 0.5], ["O", "4e", 0.1902, 0.1603, 0.4662], ["O", "4e", 0.2598, 0.7493, 0.9113], ["O", "4e", 0.4069, 0.0808, 0.2926]], "relaxed_in": "r²SCAN", "starting_structure": "a calculated one from the Alexandria database"}, "ground_state": {"method": "r²SCAN", "program": "dft", "energy_above_hull_meV_per_atom": 92, "magnetic_order": "antiferromagnetic"}, "notes_on_the_results": {"notes": ["Electrons: 3.87 mₑ along b, 5.57 along c and 55 normal to the bc plane, with a harmonic mean of 6.59. Their density-of-states mass, with all bands and valleys, is 6.65 mₑ. At the edge's own wavevector, the next band of its spin lies 0.05 eV higher. Among the states within 0.1 eV of the edge, that vertical distance falls to zero.", "Holes: 8.45 mₑ at 5° from c, 14.5 along b and 97 at 5° from the normal to the bc plane, with a harmonic mean of 15.2. Their density-of-states mass, with all bands and valleys, is 14.5 mₑ. At the edge's own wavevector, the next band of its spin lies 0.04 eV lower. Among the states within 0.1 eV of the edge, that vertical distance falls to zero.", "The gap of these bands, 0.69 eV, is well under HSE06's, 1.51, so their edges may be other states than the real ones, or have other shapes.", "The magnetic cell is twice as large as the crystal's primitive cell. That folds the bands, so the next band can be the same one, brought from another wavevector.", "The remaining notes are on the crystal's structure and ground state.", "Without a U, the gap in r²SCAN of a compound with moments on an open d shell can be several times too narrow.", "The ground state leaves out spin–orbit coupling, which is strong on Rh, and can change or remove the moments, and with them the order and any gap."], "on_the_method": {"known_error": "We have no test on magnets or on bands as narrow as its electrons' and holes', whose masses depend strongly on the functional, and whose real carriers often hop as small polarons."}}, "run_times": {"this_property": ["r²SCAN single point with band energies, 7 runs (40 atoms, 72 k-points, spin-polarised): from 45 s (bands at 33 k-points) to 2.8 min (bands at 160 k-points) on 16 vCPUs (AMD EPYC), summing to 15 min.", "BoltzTraP2, band interpolation and Boltzmann transport (40 atoms, 32 bands, 322 irreducible k-points): 11 s on 4 vCPUs (AMD EPYC).", "Together these used 4.0 vCPU-hours."]}}